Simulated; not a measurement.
{"formula": "CoPdAu", "space_group": "P4/nmm", "property": "optical response and colour of a metal", "method": {"name": "r²SCAN", "program": "dft", "known_error": "In our tests on 21 metals, its reflectance near 633 nm missed the measured one by 4 percentage points in the median, but by 19 to 28 in copper, TiN and AuAl₂, and in an earlier test by 38 in VN."}, "notes": ["The spectrum is that of independent particles, without local fields or spin–orbit coupling. The free electrons' damping isn't calculated, but taken as 0.1 eV. The transitions between bands are smeared by 0.1 eV, and their lifetimes, which would smooth peaks and dips, are left out.", "A reflectance is a flat surface's at normal incidence, and the colour is that of its mirror reflection in daylight. They and ε are means over polarisations. The film is free-standing and has that mean ε, and the sunlight is AM1.5G. The sphere is far smaller than the wavelength, and a value for a range is a mean over photon energy.", "r²SCAN puts the filled d bands of Au too high, so any transitions from them begin too low, in a true metal by some tenths of an eV. These are the figures of the magnetic order that is given, and can change much with that order. The plasma energy and colour can be far off if the moments are false.", "The lowest plasmon is taken as the first energy at which ε₁ rises through zero with an ε₂ under 2, or under 5 if that zero is sharp.", "The remaining notes are on the crystal's structure and ground state.", "r²SCAN puts the magnetic metals Cr, Fe and Co too low in energy beside many of their compounds, so one that has been made can seem unstable, most of all where that element is among its competing phases.", "r²SCAN can give a metal moments that are too large, or that the real one lacks, and can choose the wrong order."], "caution": "The crystal's structure or ground state is in some doubt; see the notes after the results.", "values": {"unscreened_plasma_energy_of_free_electrons_eV": 5.89, "least_unscreened_plasma_energy_over_polarisations_eV": 5.63, "polarisation_of_plasmon_and_onset": "none, as they are those of the mean ε", "lowest_plasmon_eV": null, "interband_onset_eV": null, "reflectance_percent": {"450 nm": 57, "550 nm": 64, "633 nm": 69, "650 nm": 69}, "permittivity_at_633_nm": {"ε1": -13, "ε2": 18}, "interband_ε2": {"0.5 eV": 62, "0.75 eV": 56, "1 eV": 40, "1.25 eV": 33, "1.5 eV": 27, "2 eV": 17, "3 eV": 9.9, "5 eV": 4.6}, "plasmonic_quality_−ε1/ε2_at_633_nm": 0.7, "colour_CIELAB": {"L*": 84, "a*": 1, "b*": 6, "C*": 6}, "sunlight_absorbed_by_an_opaque_piece_percent": 30, "daylight_through_a_10_nm_film_percent": 26, "width_of_hyperbolic_range_eV": 0.0, "absorption_of_a_small_sphere_in_water_um2_per_um3": {"400 to 700 nm": 19, "700 to 1350 nm": 3.7}, "mean_interband_ε2_from_800_to_2500_nm": 42}, "structure": {"origin_choice": 2, "cell": {"a": 2.909, "c": 10.386}, "sites": [["Co", "2c", 0.25, 0.25, 0.0574], ["Pd", "2c", 0.25, 0.25, 0.7879], ["Au", "2c", 0.25, 0.25, 0.4008]], "relaxed_in": "r²SCAN", "starting_structure": "a calculated one from the Alexandria database"}, "ground_state": {"method": "r²SCAN", "program": "dft", "energy_above_hull_meV_per_atom": 53, "magnetic_order": "ferromagnetic", "kind_of_order_is_decided_in_this_method": false}, "notes_on_the_results": {"notes": ["The free electrons' plasma energy is 5.89 eV (6.0 across c and 5.6 along c). The mean ε₁ first rises through zero at 8.28 eV, but with an ε₂ of 2.9 that is too damped to count as a plasmon. With such a loss a zero counts only if its width is under a fifth of its energy, and this one's width is more than that energy. The mean ε has no plasmon up to 24 eV.", "The mean ε₂ of the transitions between bands is already over 1 at 0.3 eV, the lowest energy that is looked at, so no onset is given.", "At 633 nm, depending on the polarisation, it reflects 70% across c and 65% along c, a contrast of 5 points.", "The absorption of a small sphere of it in water has no strong, clear peak between 0.5 and 5 eV, but rises to 97 μm² per μm³ by 5 eV. The sphere's plasmon needs ε₁ near −3.5 and a small ε₂.", "From 7.37 eV to 8 eV, the highest that is looked at, ε₁ is negative for one polarisation and positive for another. But to count as hyperbolic it has to be larger in size than ε₂ in both, and no such range is 0.05 eV wide. Within that stretch it comes nearest at 7.72 eV, where ε is −0.39 + 3.3i across c and 0.38 + 3.2i along c.", "The remaining notes are on the crystal's structure and ground state.", "The magnetic order is undecided, since the lowest states are too close to rank with confidence."]}, "run_times": {"this_property": ["r²SCAN single point with independent-particle optics (6 atoms, 1,152 k-points, 107 bands, k·p interpolation between the k-points, spin-polarised): 3.5 min on 4 vCPUs (AMD EPYC)."]}}